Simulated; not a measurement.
{"formula": "GeO2", "space_group": "Pbcn", "property": "point defect", "of": {"defect": "F on O's site"}, "method": {"name": "HSE06 supercell at one k-point, with the atoms held where r²SCAN left them after a search in PBEsol, and corrected for its size", "program": "VASP 6.6.1, with our DFT code for the band gap and the permittivities, and pydefect 0.10.1 for the correction", "known_error": "Twenty donors' levels were 0.13 eV from measured ones on average, but the eight deeper than 0.1 eV were 0.3 off and the worst 1.2."}, "notes": ["Charges from +1 to −1 were calculated, in a supercell of 96 atoms whose images lie 10.1 Å apart. There, at one mean-value k-point, away from Γ, VASP relaxed eight defect structures with PBEsol, and then, with r²SCAN, the best at each charge that the defect held. A relaxation stops, often at its first step in the second functional, once it is predicted to gain under 4 meV more in the first or 8 meV in the second, and that gain is counted. One that runs out of steps may have up to 50 meV left. The size correction (after Kumagai and Oba) uses a static permittivity of 12.0 to 13.7 by axis.", "Only the nearest neighbours are listed, so longer bonds may be left out.", "The remaining notes are on the crystal's structure and ground state.", "The gap in r²SCAN is typically 20 to 30% too narrow, by our tests."], "caution": "Some of these results are doubtful; see the notes after them.", "values": {"host_band_gap_eV": 3.98, "stable_charges": [1, 0], "transition_levels": [{"charges": "+1/0", "above_valence_band_eV": 3.96, "below_conduction_band_eV": 0.02, "kind": "shallow donor"}]}, "structure": {"cell": {"a": 4.31, "b": 5.326, "c": 4.771}, "sites": [["Ge", "4c", 0, 0.1578, 0.25], ["O", "8d", 0.2319, 0.1133, 0.5794]], "relaxed_in": "r²SCAN", "starting_structure": "a calculated one from the Materials Project"}, "ground_state": {"method": "r²SCAN", "program": "our DFT code", "energy_above_hull_meV_per_atom": 36, "magnetic_order": "none"}, "notes_on_the_results": {"notes": ["VASP then ran HSE06 on two of the defect's structures and on the perfect cell, with the atoms held. Those are the states that were stable in r²SCAN or might become so, and the hybrid hasn't tested any other charge. The valence-band top is the perfect cell's highest level, moved by r²SCAN's step from its k-point to the true top, and the gap of 4.0 eV is HSE06's by our DFT code.", "As the Fermi level rises through the gap, the defect's charge goes from +1 to 0. (+1/0) is shallow: no deeper state of its electron was found, and a hydrogen-like model with a calculated band mass of 0.25 free-electron masses binds it by roughly 0.02 eV. No negative state was found to be stable in the gap.", "Counting from the valence-band top, the study from r²SCAN's energies, in the same gap, has (+1/0) shallow, about 0.02 eV from the conduction-band bottom by a hydrogen-like model.", "At a charge of +1, it has 3 Ge at 1.98 to 2.12 Å, where O had 3 Ge at 1.87 to 1.94 Å.", "In HSE06 some of the charge is in a band at a charge of 0, so that state is left out.", "At a charge of −1 the extra electrons spread widely from each of the search's usual starting structures that settled in PBEsol, whose conduction band lies too low. So four distorted starting structures were relaxed again at a k-point where that band lies 1.21 eV higher. None gave a settled structure with those electrons localised in the gap. A DX centre isn't ruled out.", "These further numbers aren't settled. A state at a charge of 0 isn't counted, since some of the charge is in a band. If it is counted, then by HSE06's own states, at +1 and 0, (+1/0) lies 0.40 eV inside the conduction band. The energy of so spread an electron depends on the cell. At its one k-point, the perfect crystal's lowest empty level lies 0.77 eV above the conduction-band bottom, and the electron gains up to 0.15 eV by exchange with itself.", "A shallow level's depth isn't the hybrid's own, since the model takes its mass and permittivity from the study in r²SCAN. HSE06 often makes so wide a gap too narrow, by a few tenths of an eV or, in the widest, by over 2 eV, so levels may lie further from one edge or both than is given, and one just inside the true gap may be missed.", "The remaining notes are on the crystal's structure and ground state.", "The crystal lies 36 meV per atom above another structure of this formula, one from the Materials Project in space group P4_2/mnm."]}, "run_times": {"this_property": ["Our DFT code, r²SCAN single point (12 atoms, 96 k-points): 5 s on 4 vCPUs (AMD EPYC).", "Our DFT code, HSE06 single point (12 atoms, 108 k-points): 21 s on 16 vCPUs (AMD EPYC).", "Our DFT code, r²SCAN single point with band energies (12 atoms, 216 k-points, bands at 4 k-points): 8 s on 4 vCPUs (AMD EPYC).", "Our DFT code, r²SCAN DFPT Γ-point phonons, permittivity and Born charges with their ground state (12 atoms, 150 k-points, further k-points of its own for the field's response): 25 s on 16 vCPUs (AMD EPYC).", "pydefect, finite-size charge corrections, 12 runs: 2 to 4 s each on 4 vCPUs (AMD EPYC), summing to 33 s.", "Its runs, timed or not, include those on the perfect crystal, and the semilocal search for the defect's structures."]}}